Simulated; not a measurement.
{"material": "amorphous Ge₄₉Sb₂₁Te₃₀", "family": "selector and phase-change alloys", "design": {"base": "Ge", "second": "Te", "second_percent": 30, "third": "Sb", "third_percent": 21, "fourth": null, "fourth_percent": 0}, "nominal_atomic_percent": {"Ge": 49.0, "Sb": 21.0, "Te": 30.0}, "method": "One cell of this glass, which learned potentials quenched from the melt and DFT then relaxed. One cell's values scatter about the glass's. The melts were cooled under a load, which was chosen to bring six trial glasses near their measured densities. So fast a quench leaves more disorder than a real glass has, and the composition may really crystallise or unmix. VASP then calculated the cells in r²SCAN+rVV10 at one k-point, without spin. A cell counts as relaxed if no force is over 0.15 eV/Å. A learned potential proposes how the ions follow a strain or a field, and directions in which it slides are pinned. That can leave one cell's modulus a fifth too high. The moduli are Voigt's averages, an upper bound. Neighbours are counted within 0.4 Å of the sum of their covalent radii but not across four-membered rings, and their means are over the atoms. The mean bond length averages each kind of bond's median. The formation energy is from the elements' crystals and molecules, whose runs had their own cutoff and k-meshes, with no correction. The electrons' responses are plain r²SCAN's. The spectrum is of independent electrons on a finer mesh, with the empty bands raised by HSE06's shift. Tauc's line is fitted where α is 100,000 to 400,000 per cm. The index is at 1550 nm, from that spectrum alone. The index leaves out the defects' absorption, below the Tauc gap or under 0.25 eV in r²SCAN. A nearly gapless cell's index can be a fifth from the others'.", "check_against_measurements": {"summary": "Against measurements on chalcogenide films and glasses, this method's mean error, and its root-mean-square error in a change, were: density 3% low and 4% (32 cases, and 1 with no value); Young's modulus 14% low and 20% (32 cases); index 7% high and 11% (18 cases); dielectric constant κ 4% high and 24% (8 cases, and 2 with no value); Tauc gap 22% low and 29% (27 cases). Over amorphous materials of all sorts, they were 1% high and 2% for 50 bond lengths, and 1% high and 13% for 53 coordination numbers. Between like materials the Tauc gap did no better than predicting no change. There were too few cases to judge dielectric constant κ. No formation energy or thermal conductivity was compared.", "properties": {"density": {"bar": "met", "least_change_taken_as_resolved": "10%"}, "Young's modulus": {"bar": "missed, with an error in a change of 20%, against a bar of 13% and 44% for predicting no change", "least_change_taken_as_resolved": "22%"}, "refractive index": {"bar": "missed, with an error in a change of 11%, against a bar of 3.5% and 22% for predicting no change", "least_change_taken_as_resolved": "13%"}, "mean bond length": {"bar": "missed, with an error in a change of 2.7% among films, against a bar of 2% and 22% for predicting no change", "least_change_taken_as_resolved": "4%"}, "mean coordination number": {"bar": "missed, with an error in a change of 13% (15% among films), against a bar of 10% and 69% for predicting no change", "least_change_taken_as_resolved": "17%"}}, "failed": {"Tauc gap, between like materials": "an error in a change of 29%, against a bar of 9% and 24% for predicting no change"}}, "atoms_in_the_cell": {"Ge": 51, "Sb": 22, "Te": 31}, "density_g_per_cm3": 5.693, "youngs_modulus_gpa": 44.581, "mean_coordination": 3.212, "mean_bond_length_angstrom": 2.646, "formation_energy_ev_per_atom": 0.098, "bulk_modulus_gpa": 30.848, "shear_modulus_gpa": 17.703, "failures": [], "structure_from_the_learned_potential": {"cubic_cell_side_angstrom": 14.478, "positions_angstrom": {"Ge": [[12.948, 6.171, 4.04], [1.883, 0.816, 3.66], [10.338, 6.599, 13.084], [13.872, 7.476, 12.44], [13.404, 5.819, 10.631], [11.612, 9.592, 10.26], [3.382, 1.558, 9.112], [11.258, 4.86, 11.493], [7.252, 1.395, 10.253], [2.142, 3.654, 8.333], [11.645, 10.038, 5.907], [2.953, 9.539, 13.265], [4.686, 8.897, 6.387], [1.895, 12.121, 8.197], [13.348, 6.608, 8.275], [2.74, 7.48, 6.844], [13.525, 11.508, 12.766], [6.459, 13.895, 7.042], [14.198, 9.571, 5.875], [8.122, 13.963, 0.776], [1.312, 0.074, 8.385], [6.998, 3.142, 2.353], [5.813, 1.468, 8.204], [12.62, 13.403, 11.423], [9.526, 0.639, 4.544], [1.422, 11.511, 13.522], [4.09, 2.447, 11.434], [13.811, 9.642, 11.235], [1.434, 11.361, 5.867], [0.917, 4.327, 10.478], [4.843, 12.428, 10.989], [0.622, 8.305, 7.816], [12.362, 6.865, 14.41], [14.405, 0.396, 10.423], [11.282, 11.956, 9.764], [7.13, 1.728, 0.316], [9.926, 13.738, 2.506], [6.443, 14.115, 11.827], [5.059, 10.246, 12.109], [4.851, 6.94, 1.864], [13.819, 1.12, 6.991], [8.479, 5.545, 14.445], [1.742, 7.378, 13.059], [5.956, 9.946, 8.181], [13.59, 12.247, 2.393], [13.265, 5.042, 6.296], [3.05, 0.398, 1.431], [0.168, 7.947, 4.089], [8.394, 10.009, 7.544], [0.507, 3.253, 6.433], [7.294, 1.678, 4.34]], "Sb": [[9.248, 13.672, 6.813], [9.552, 4.167, 9.547], [4.901, 0.839, 13.569], [7.026, 3.904, 11.134], [8.027, 11.642, 5.249], [9.814, 9.105, 12.176], [13.192, 4.853, 1.592], [11.247, 8.216, 8.036], [5.533, 14.106, 4.557], [6.687, 10.244, 14.291], [4.661, 12.255, 8.35], [12.056, 8.916, 1.567], [8.674, 5.405, 2.679], [11.803, 2.041, 4.491], [3.697, 4.124, 14.178], [8.737, 3.157, 13.286], [1.428, 2.109, 11.931], [10.897, 0.645, 12.678], [4.887, 4.785, 5.355], [11.273, 10.862, 14.081], [6.633, 7.206, 5.575], [1.598, 9.832, 9.786]], "Te": [[5.741, 8.487, 10.351], [12.254, 14.475, 1.508], [0.409, 9.089, 1.745], [13.098, 2.352, 9.271], [7.068, 8.169, 2.984], [4.407, 3.461, 2.447], [10.719, 7.39, 4.453], [10.928, 3.846, 6.434], [7.124, 3.215, 6.537], [3.452, 1.14, 5.685], [4.077, 5.524, 8.086], [6.078, 12.5, 1.449], [0.843, 3.2, 3.811], [12.546, 3.027, 12.905], [10.164, 11.281, 3.379], [3.768, 10.76, 4.754], [8.63, 11.844, 9.532], [4.141, 9.491, 1.137], [10.74, 3.378, 2.033], [8.949, 6.988, 9.057], [2.456, 6.663, 4.385], [8.507, 12.784, 12.906], [1.709, 12.511, 1.443], [9.865, 1.039, 9.964], [2.988, 5.869, 11.376], [5.996, 6.355, 13.88], [1.289, 2.138, 0.339], [0.142, 13.412, 4.681], [12.328, 12.403, 7.438], [1.924, 6.077, 0.832], [2.497, 13.248, 11.885]]}}, "structure_relaxed_by_dft": {"cubic_cell_side_angstrom": 14.448, "positions_angstrom": {"Ge": [[12.978, 6.169, 4.061], [1.828, 0.699, 3.804], [10.356, 6.573, 13.052], [13.897, 7.441, 12.423], [13.409, 5.795, 10.596], [11.629, 9.545, 10.275], [3.31, 1.495, 9.291], [11.244, 4.862, 11.415], [7.137, 1.417, 10.18], [2.159, 3.567, 8.35], [11.651, 10.022, 5.956], [2.959, 9.535, 13.272], [4.622, 8.884, 6.389], [1.779, 12.084, 8.211], [13.339, 6.578, 8.267], [2.789, 7.309, 6.875], [13.518, 11.483, 12.783], [6.396, 14.032, 7.185], [14.192, 9.504, 5.91], [8.055, 13.963, 0.771], [1.26, 0.073, 8.443], [6.981, 3.049, 2.283], [5.633, 1.759, 8.171], [12.554, 13.359, 11.455], [9.55, 0.608, 4.522], [1.457, 11.532, 13.538], [3.938, 2.528, 11.577], [13.839, 9.618, 11.232], [1.407, 11.321, 5.862], [1.034, 4.469, 10.418], [4.782, 12.404, 10.978], [0.678, 8.227, 7.832], [12.39, 6.839, 14.373], [14.203, 0.412, 10.342], [11.263, 11.913, 9.757], [7.003, 1.703, 0.23], [9.941, 13.724, 2.445], [6.396, 14.092, 11.766], [5.047, 10.222, 12.08], [5.063, 6.88, 1.854], [13.814, 1.004, 6.932], [8.5, 5.55, 14.412], [1.797, 7.35, 13.035], [5.913, 10.039, 8.118], [13.537, 12.158, 2.302], [13.332, 5.015, 6.307], [3.061, 0.476, 1.569], [0.248, 7.932, 4.095], [8.336, 9.978, 7.366], [0.544, 3.18, 6.475], [7.304, 1.561, 4.249]], "Sb": [[9.195, 13.626, 6.817], [9.443, 4.307, 9.474], [4.769, 0.726, 13.545], [6.925, 3.935, 11.099], [7.948, 11.688, 5.143], [9.814, 9.061, 12.175], [13.257, 4.854, 1.613], [11.233, 8.19, 8.053], [5.535, 13.943, 4.621], [6.68, 10.193, 14.287], [4.575, 12.304, 8.347], [12.116, 8.894, 1.584], [8.644, 5.301, 2.684], [11.819, 2.022, 4.436], [3.451, 3.845, 14.241], [8.652, 3.149, 13.213], [1.225, 2.21, 11.879], [10.713, 0.626, 12.6], [5.334, 4.952, 5.223], [11.28, 10.825, 14.089], [6.833, 7.449, 5.621], [1.645, 9.793, 9.777]], "Te": [[5.739, 8.507, 10.266], [12.306, 14.447, 1.418], [0.492, 9.078, 1.726], [12.827, 2.259, 9.084], [7.169, 8.34, 3.01], [4.398, 3.437, 2.501], [10.686, 7.31, 4.406], [10.957, 3.876, 6.383], [7.362, 3.286, 6.284], [3.435, 0.959, 5.819], [4.196, 5.295, 7.953], [6.038, 12.434, 1.5], [0.941, 3.182, 3.882], [12.461, 3.003, 12.845], [10.079, 11.226, 3.296], [3.677, 10.68, 4.672], [8.6, 11.77, 9.455], [4.177, 9.411, 1.16], [10.746, 3.364, 2.0], [8.837, 7.098, 9.186], [2.469, 6.578, 4.385], [8.432, 12.747, 12.902], [1.739, 12.537, 1.496], [9.747, 1.045, 9.889], [2.974, 6.131, 11.108], [6.162, 6.552, 13.806], [1.193, 2.114, 0.492], [14.412, 13.272, 4.67], [12.298, 12.439, 7.421], [2.003, 6.058, 0.843], [2.402, 13.233, 11.795]]}}, "run_times": ["melt and quench on a learned NEP in LAMMPS, and an anneal on PET-MAD-S 1.6, 6 runs (96 to 104 atoms): 776 to 1,447 s each on 4 vCPUs (AMD EPYC, Intel Xeon).", "r²SCAN+rVV10 relaxation in VASP, 6 runs (96 to 104 atoms): 369 to 1,483 s each on 16 vCPUs (AMD EPYC, Intel Xeon).", "a step, with no result, 4 runs: 43 to 144 s each on 16 vCPUs (AMD EPYC, Intel Xeon).", "r²SCAN+rVV10 elastic constants in VASP, 6 runs (96 to 104 atoms): 675 to 1,615 s each on 16 vCPUs (AMD EPYC, Intel Xeon).", "HSE06 levels in VASP, 4 runs (96 to 104 atoms): 143 to 327 s each on 16 vCPUs (AMD EPYC).", "r²SCAN optical spectrum in VASP, 4 runs (96 to 104 atoms): 375 to 731 s each on 16 vCPUs (AMD EPYC)."]}